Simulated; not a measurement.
{"formula": "HfIr6Ga5", "space_group": "Immm", "property": "plasma frequency and Fermi velocity", "method": {"name": "r²SCAN", "program": "The DFT code and BoltzTraP2 26.3.1", "known_error": "In our tests on 28 metals, its plasma frequencies missed the measured ones by 13% in the median and were mostly too high, most of all in the magnets Fe and FeSn, at 1.7 and 2.6 times the measured."}, "notes": ["BoltzTraP2 interpolated the bands from 560 irreducible k-points. The sums over the Fermi surface are at 300 K, without spin–orbit coupling. The plasma frequency is Drude's, unscreened. All electrons are taken to have one mean free path λ, which isn't calculated. Correlations that make electrons heavier are left out."], "values": {"plasma_frequency_eV": 4.63, "rms_fermi_velocity_1e5_m_per_s": 6.73, "resistivity_times_mean_free_path_1e-16_ohm_m2": 16.0, "lowest_plasma_frequency_eV": 3.28, "highest_plasma_frequency_eV": 6.3, "resistivity_times_mean_free_path_along_best_axis_1e-16_ohm_m2": 8.75, "resistivity_times_mean_free_path_along_worst_axis_1e-16_ohm_m2": 30.3}, "structure": {"cell": {"a": 4.162, "b": 6.693, "c": 12.449}, "sites": [["Hf", "2a", 0, 0, 0], ["Ir", "4h", 0, 0.2319, 0.5], ["Ir", "8l", 0, 0.2582, 0.1701], ["Ga", "2d", 0.5, 0, 0.5], ["Ga", "4i", 0, 0, 0.3296], ["Ga", "4j", 0.5, 0, 0.1618]], "relaxed_in": "r²SCAN", "starting_structure": "a calculated one from the Alexandria database"}, "ground_state": {"method": "r²SCAN", "program": "dft", "energy_above_hull_meV_per_atom": 53, "magnetic_order": "none"}, "notes_on_the_results": {"notes": ["The plasma frequency is 6.30 eV along b, 3.74 along a and 3.28 along c, with a root mean square of 4.63. On their own k-mesh, these sums have 0.26 states per eV and atom at the Fermi level.", "The resistivity times λ is 8.75 × 10⁻¹⁶ Ω m² along b, 24.8 along a and 30.3 along c, with a harmonic mean of 16.0."]}, "run_times": {"this_property": ["r²SCAN single point with band energies, 5 runs (12 atoms, 240 k-points): from 12 s (bands at 93 k-points) to 43 s (bands at 320 k-points) on 16 vCPUs (Intel Xeon), summing to 2.4 min.", "BoltzTraP2, band interpolation and Boltzmann transport, 3 runs (12 atoms, 5 bands): from 6 s (93 irreducible k-points) to 7 s (210 irreducible k-points) on 4 vCPUs (AMD EPYC), summing to 19 s.", "Together these used 39 vCPU-minutes."]}}